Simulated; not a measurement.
{"formula": "Te2Se", "space_group": "R3m", "property": "Seebeck coefficient against doping and temperature", "of": {"carriers": "electrons"}, "method": {"name": "Boltzmann equation at a constant relaxation time, on HSE06's bands with spin–orbit coupling, as our own script fitted them to its levels and r²SCAN's", "program": "The DFT code and BoltzTraP2 26.3.1", "known_error": "In our tests on 16 doped crystals with gaps under 1 eV in r²SCAN, it missed 66 measured coefficients by 20 μV/K in the median, and nine in ten by under 70."}, "notes": ["BoltzTraP2 interpolated the bands from 519 k-points that symmetry leaves distinct, and misses further points near the edges by about 2 meV.", "The undoped values hang on the gap, and the coefficient above all on the assumption that electrons and holes have the same relaxation time. At 300 K they hold only for a perfect crystal, since a real one's defects can outnumber so few carriers.", "Each mass is that of one parabolic band with as many electrons and the same conductivity or Seebeck coefficient. Those are of the electrons alone, and count the undoped crystal's own among them.", "The values without an axis are for grains of all orientations side by side.", "While one sign of carrier conducts, the coefficient depends on how the relaxation time changes with energy, and not on its length. The second set of values has scattering in proportion to the density of states, which in doped crystals missed measurements by more, nearly always falling short, and sometimes had the wrong sign.", "Doping only moves the Fermi level in the static crystal's bands, which is crude at 10²¹ per cm³. Phonon drag and polarons are left out, and whether the crystal can be so doped or so heated isn't calculated.", "The remaining notes are on the crystal's structure and ground state.", "Without spin–orbit coupling, a narrow gap in r²SCAN+rVV10 of a compound of Sb, Te, Hg or Tl can be too wide as well as too narrow.", "With spin–orbit coupling a gap in r²SCAN+rVV10 is usually too narrow, so it needn't be nearer the real one than the gap without."], "caution": "Some of these results are doubtful; see the notes after them.", "structure": {"cell": {"a": 4.064, "c": 19.471}, "sites": [["Te", "3a", 0, 0, 0], ["Te", "3a", 0, 0, 0.237], ["Se", "3a", 0, 0, 0.4878]], "relaxed_in": "r²SCAN+rVV10", "starting_structure": "a calculated one from the Open Quantum Materials Database"}, "values": {"net_doping_per_cm3": [1e+18, 1e+19, 1e+20, 1e+21], "seebeck_coefficient_microvolt_per_K": {"300 K": [-276, -112, -91, null], "600 K": [-245, -232, -153, null], "900 K": [-61, -212, -200, -75]}, "seebeck_coefficient_with_scattering_by_density_of_states_microvolt_per_K": {"300 K": [-232, -63, 15, null], "600 K": [-283, -125, -7, null], "900 K": [-207, -166, -45, -20]}, "seebeck_coefficient_by_axis_microvolt_per_K": {"a": {"300 K": [-279, -115, -89, null], "600 K": [-268, -234, -150, null], "900 K": [-99, -229, -198, -71]}, "c": {"300 K": [-261, -97, -106, null], "600 K": [-138, -220, -165, null], "900 K": [93, -130, -210, -91]}}, "conductivity_over_relaxation_time_1e18_per_ohm_m_s": {"300 K": [0.14, 1.3, 10, null], "600 K": [0.18, 1.1, 9.6, null], "900 K": [1.0, 1.4, 8.8, 60]}, "conductivity_over_relaxation_time_by_axis_1e18_per_ohm_m_s": {"a": {"300 K": [0.17, 1.6, 13, null], "600 K": [0.23, 1.5, 12, null], "900 K": [1.2, 1.8, 11, 74]}, "c": {"300 K": [0.073, 0.59, 4.2, null], "600 K": [0.095, 0.52, 4.2, null], "900 K": [0.59, 0.72, 4.0, 30]}}, "undoped_seebeck_coefficient_microvolt_per_K": {"300 K": -142, "600 K": -45, "900 K": -34}, "undoped_seebeck_coefficient_with_scattering_by_density_of_states_microvolt_per_K": {"300 K": -675, "600 K": -328, "900 K": -211}, "undoped_seebeck_coefficient_by_axis_microvolt_per_K": {"a": {"300 K": -202, "600 K": -92, "900 K": -73}, "c": {"300 K": 72, "600 K": 138, "900 K": 125}}, "undoped_conductivity_over_relaxation_time_1e18_per_ohm_m_s": {"300 K": 0.00071, "600 K": 0.13, "900 K": 0.99}, "undoped_conductivity_over_relaxation_time_by_axis_1e18_per_ohm_m_s": {"a": {"300 K": 0.00083, "600 K": 0.15, "900 K": 1.2}, "c": {"300 K": 0.00047, "600 K": 0.077, "900 K": 0.59}}, "undoped_carriers_of_each_sign_per_cm3": {"300 K": 3400000000000000.0, "600 K": 7e+17, "900 K": 6.4e+18}, "fermi_level_above_the_conduction_band_bottom_eV": {"300 K": [-0.02, 0.07, 0.26, null], "600 K": [-0.09, 0.03, 0.22, null], "900 K": [-0.08, -0.02, 0.18, 0.49]}, "conductivity_mass_in_electron_masses": {"300 K": [0.21, 0.22, 0.28, null], "600 K": [0.24, 0.25, 0.29, null], "900 K": [0.28, 0.29, 0.32, 0.47]}, "seebeck_mass_in_electron_masses": {"300 K": [0.18, 0.19, 0.7, null], "600 K": [0.26, 0.3, 0.67, null], "900 K": [0.46, 0.48, 0.7, 0.86]}, "highest_power_factor_over_relaxation_time_1e10_W_per_m_K2_s": {"300 K": 11, "600 K": 29, "900 K": 46}, "doping_at_that_power_factor_per_cm3": {"300 K": 2e+20, "600 K": 3e+20, "900 K": 3e+20}, "seebeck_coefficient_at_that_power_factor_microvolt_per_K": {"300 K": -76, "600 K": -114, "900 K": -137}, "with_a_coefficient_of_at_least_100_microvolt_per_K": {"highest_power_factor_over_relaxation_time_1e10_W_per_m_K2_s": {"300 K": 1.6}, "doping_at_that_power_factor_per_cm3": {"300 K": 1e+19}, "seebeck_coefficient_at_that_power_factor_microvolt_per_K": {"300 K": -101}}, "gap_of_these_bands_eV": 0.41}, "ground_state": {"method": "r²SCAN+rVV10", "program": "dft", "energy_above_hull_meV_per_atom": 61, "magnetic_order": "none"}, "notes_on_the_results": {"notes": ["The bands are r²SCAN's, corrected by a fit to HSE06's own levels at 55 k-points. Near the edges the fit misses a point that is left out of it by about 4 meV, on average.", "The bands have a gap of 0.41 eV, against a gap of 0.33 eV in r²SCAN with spin–orbit coupling.", "Within 0.3 eV of their bottom, the conduction bands have minima at a point near k = (0.01, 0.01, 1.5) (one valley, in one spin–orbit branch) and at a point near k = (0, 0.17, 0.47) (6 valleys, 0.23 eV higher). Here k is in the reciprocal axes of the conventional cell. Valleys with a barrier of under 15 meV between them count as one. Where the coupling parts the spins, a valley that is named for a point may lie beside it.", "The undoped crystal's own electrons and holes change the coefficient by 10 μV/K or more up to 10¹⁸ per cm³ at 600 K and up to 10¹⁹ at 900 K, and the second set's often at heavier doping and lower temperature too. Those values hang on the gap, and on giving electrons and holes the same relaxation time.", "A null Seebeck coefficient at one doping is where the Fermi level would lie over 0.5 eV beyond the gap, which wasn't calculated.", "The highest power factor is sought among the dopings of 10¹⁷ to 10²¹ per cm³ that give the coefficient the carriers' own sign, and leave the Fermi level within 0.5 eV of the gap. At 300 K its coefficient is under 100 μV/K in size, so the carriers' own conduction of heat would leave a poor thermoelectric.", "The remaining notes are on the crystal's structure and ground state.", "The crystal lies 61 meV per atom above another structure of this formula, one from our own calculations in space group C2, whose strongest bonds, judged by their lengths, form chains."]}, "run_times": {"this_property": ["r²SCAN single point, 2 runs (3 atoms): 3 s (108 k-points) and 8 s (500 k-points) on 4 vCPUs (AMD EPYC).", "r²SCAN single point with band energies, 3 runs (3 atoms, 256 k-points): from 7 s (bands at 152 k-points) to 9 s (bands at 69 k-points) on 4 vCPUs (AMD EPYC), summing to 23 s.", "r²SCAN+SOC single point with band energies, 5 runs (3 atoms, 196 k-points): from 14 s (bands at 21 k-points) to 21 s (bands at 58 k-points) on 4 vCPUs (AMD EPYC), summing to 80 s.", "r²SCAN+SOC single point with band energies, 3 runs (3 atoms, 196 k-points): from 11 s (bands at 132 k-points) to 18 s (bands at 241 k-points) on 16 vCPUs (AMD EPYC), summing to 43 s.", "Gaussian-process model of a hybrid's correction to the bands, 3 runs: 1 to 2 s each on 4 vCPUs (AMD EPYC), summing to 5 s.", "HSE06+SOC single point with band energies, 2 runs (3 atoms, 108 k-points, light settings): 91 s (bands at 17 k-points) and 98 s (bands at 22 k-points) on 16 vCPUs (AMD EPYC).", "BoltzTraP2, band interpolation and Boltzmann transport (3 atoms, 10 bands, 519 irreducible k-points): 34 s on 4 vCPUs (AMD EPYC).", "BoltzTraP2, band interpolation and search for valleys (3 atoms, 10 bands, 519 irreducible k-points): 26 s on 4 vCPUs (AMD EPYC).", "Together these used 74 vCPU-minutes."]}}